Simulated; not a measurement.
{"formula": "SiSeS", "space_group": "C2/m", "property": "point defect", "of": {"defect": "interstitial H"}, "method": {"name": "r²SCAN+rVV10 supercell at one k-point, searched from several starting structures in PBEsol, corrected for its size, and set against HSE06's band edges", "program": "VASP 6.6.1, with our DFT code for the band edges and the permittivity, and pydefect 0.10.1 for the correction", "known_error": "Hydrogen's levels were 0.07 eV from measured ones on average in eight semiconductors, though in wide gaps it came out deep where a shallow state is also seen; formation energies were 0.5 eV off for Schottky and Frenkel pairs, nearly all in halides, and a like calculation of neutral oxygen vacancies was 0.8 eV off."}, "notes": ["Charges from +1 to −1 were calculated, in a supercell of 48 atoms whose images lie 11.4 Å apart. There, at one mean-value k-point, away from Γ, VASP relaxed eleven defect structures with PBEsol, and then, with r²SCAN+rVV10, the best at each charge that the defect held. A relaxation stops, often at its first step in the second functional, once it is predicted to gain under 4 meV more in the first or 8 meV in the second, and that gain is counted. One that runs out of steps may have up to 50 meV left. The size correction (after Kumagai and Oba) uses a static permittivity of 3.7 to 8.4 by axis.", "H₂ is taken as no richer than at 1000 K and 1 bar, and all else is at 0 K. Steam and hydrogen's other gaseous compounds are counted only as solids at 0 K, so in a crystal that hydrogen reduces easily the true formation energy is higher.", "Only its likeliest places were calculated, so a lower one may have been missed. Only the nearest neighbours are listed, so longer bonds may be left out. HSE06 often makes so wide a gap too narrow, by a few tenths of an eV or, in the widest, by over 2 eV, so levels may lie further from one edge or both than is given, and one just inside the true gap may be missed. The edges' error also passes into the formation energies of charged states, and of those with a shallow or localised carrier.", "The remaining notes are on the crystal's structure and ground state.", "The gap in r²SCAN+rVV10 is typically 20 to 30% too narrow, by our tests."], "values": {"host_band_gap_eV": 3.14, "stable_charges": [1, -1], "transition_levels": [{"charges": "+1/-1", "above_valence_band_eV": 1.77, "below_conduction_band_eV": 1.38}], "formation_energy_with_fermi_level_at_valence_band_top_eV": {"+1": 0.41, "0": 2.63, "-1": 3.95}, "formation_energy_with_fermi_level_in_mid_gap_eV": 1.98, "growth_for_these_energies": {"favours_the_defect": "most", "chemical_potentials_from_elements_at_0_K_eV": {"H": -0.71}, "in_equilibrium_with": ["H₂ gas at 1000 K and 1 bar"]}, "capture_of_a_carrier": {"charge_before": 0, "captures": "electron", "zero_phonon_line_eV": 1.83, "relaxation_energy_eV": 1.87, "mean_phonon_energy_meV": null, "huang_rhys_factor": null, "classical_barrier_to_nonradiative_capture_eV": null, "emission_peak_if_radiative_eV": null, "emission_width_at_300_K_eV": null}}, "structure": {"cell": {"a": 11.296, "b": 5.684, "c": 5.688, "beta": 120.38}, "sites": [["Si", "4g", 0, 0.2439, 0], ["Se", "4i", 0.3734, 0, 0.6543], ["S", "4i", 0.1137, 0, 0.9046]], "relaxed_in": "r²SCAN+rVV10", "starting_structure": "a calculated one from the Open Quantum Materials Database"}, "ground_state": {"method": "r²SCAN+rVV10", "program": "our DFT code", "energy_above_hull_meV_per_atom": 15, "magnetic_order": "none"}, "notes_on_the_results": {"notes": ["Aligned by the mean electrostatic potential, HSE06's valence-band top lies 0.38 eV below r²SCAN+rVV10's, and its conduction-band bottom 0.28 eV above r²SCAN+rVV10's, whose gap is 2.49 eV with the supercell's settings. Unless it is said below, a deep level stays put while those edges move, so its depth changes by that edge's shift.", "The level (+1/−1) takes more than one electron at once (negative U), and there the charge 0 lies 0.45 eV higher.", "At a charge of +1, it has 1 S at 1.39 Å. At a charge of −1, it has 1 Si at 1.49 Å, and one Si atom has moved 0.7 Å towards it.", "At a charge of 0 the defect can capture an electron from the conduction-band bottom, which frees 1.83 eV. The atoms then rearrange, by 6.3 amu^½ Å in mass-weighted distance, and give 1.87 eV to phonons, which is more than that, so it gives off no light. An atom moves by 1.5 Å or more, so that distance is too long if a like site lies nearer. By the forces that set off that motion, the phonons' mean energy is 11 meV, and so the Huang–Rhys factor is 164. The two states' parabolas cross 0.00 eV up, which is the classical barrier to capture without light. Any error in HSE06's gap passes into these energies. This capture is at the level (0/−1), 1.32 eV above the valence-band top and 1.83 eV below the conduction-band bottom. That isn't among the levels above, since the state at a charge of 0 misses being stable by 0.45 eV where it comes nearest. In that state, with one unpaired electron and 59% of the atoms' spin on one Si and one S, it has 1 S at 1.35 Å. One pair of parabolas doesn't describe so long a move, so the phonons' energy, the Huang–Rhys factor and the barrier can't be trusted. In our tests in GaN, this method's emission peaks were 0.15 to 0.9 eV too low."]}, "run_times": {"this_property": ["Our DFT code, r²SCAN single point, 2 runs (6 atoms): 7 s (60 k-points) and 10 s (245 k-points) on 4 vCPUs (AMD EPYC).", "Our DFT code, r²SCAN single point with band energies, 4 runs (6 atoms): from 6 s (60 k-points, bands at 15 k-points) to 10 s (60 k-points, bands at 118 k-points) on 4 vCPUs (AMD EPYC), summing to 30 s.", "Our DFT code, HSE06 single point with band energies, 2 runs (6 atoms, 60 k-points): 33 s (bands at 3 k-points) and 37 s (bands at 1 k-point) on 16 vCPUs (AMD EPYC).", "Our DFT code, r²SCAN DFPT Γ-point phonons, permittivity and Born charges with their ground state (6 atoms, 120 k-points, further k-points of its own for the field's response): 21 s on 16 vCPUs (AMD EPYC).", "pydefect, finite-size charge corrections, 13 runs: 2 to 3 s each on 4 vCPUs (AMD EPYC), summing to 34 s.", "Its runs, timed or not, include those on the perfect crystal, and any on an element, but not those behind its hull of competing phases."]}}